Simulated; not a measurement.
{"formula": "K3ErY2O6", "space_group": "C2/m", "property": "effective masses", "method": {"name": "r²SCAN without spin–orbit coupling or phonons, as the bare bands' conductivity masses, averaged over each edge's carriers at 300 K", "program": "Our DFT code and BoltzTraP2 26.3.1", "known_error": "We have no test with 4f electrons in the core, and in our tests against HSE06 with spin–orbit coupling, r²SCAN's mean masses were 8% off for the electrons of 12 semiconductors and 13% off for the holes of nine, which were mostly too light."}, "notes": ["A carrier's mass is the harmonic mean over directions.", "The distance to the next band is the least at one k-point, among the states within 0.1 eV of the edge.", "Real 4f levels, which are left out, can lie within the gap, and then take the place of a band edge.", "Coordinates of k are in the reciprocal axes of the conventional cell.", "The remaining notes are on the crystal's structure and ground state.", "Er is calculated as trivalent, with its 4f electrons held in the core, so their moment and levels are left out. Its PAW file is pslibrary's, regenerated with an added f projector that was set by agreement with VASP.", "The gap in r²SCAN is usually too narrow, but the 4f levels that are left out, above all Pr's and Tb's, can really lie inside a wide gap, and make the real one narrower still."], "values": {"electron_mass_mₑ": 0.69, "electron_masses_by_direction_mₑ": {"at 7° from the normal to the ab plane": 0.68, "across that direction": 0.69}, "electron_density_of_states_mass_mₑ": 1.5, "effective_density_of_conduction_states_at_300_K_per_cm3": 4.7e+19, "conduction_bottom_at": "zone-boundary point k = (0, 1, 0)", "distance_to_the_next_conduction_band_eV": 0.73, "hole_mass_mₑ": 2.3, "hole_masses_by_direction_mₑ": {"along a": 1.7, "along b": 1.8, "normal to the ab plane": 7.0}, "hole_density_of_states_mass_mₑ": 4.6, "effective_density_of_valence_states_at_300_K_per_cm3": 2.5e+20, "valence_top_at": "Γ", "distance_to_the_next_valence_band_eV": 0.0}, "structure": {"cell": {"a": 5.959, "b": 10.321, "c": 6.501, "beta": 107.79}, "sites": [["K", "2a", 0, 0, 0], ["K", "4g", 0, 0.3338, 0], ["Er", "2d", 0, 0.5, 0.5], ["Y", "4h", 0, 0.1667, 0.5], ["O", "4i", 0.2316, 0, 0.6856], ["O", "8j", 0.227, 0.3349, 0.6857]], "relaxed_in": "r²SCAN", "starting_structure": "a calculated one from the Alexandria database"}, "ground_state": {"method": "r²SCAN", "program": "our DFT code", "energy_above_hull_meV_per_atom": 1, "magnetic_order_without_4f_moments": "none"}, "notes_on_the_results": {"notes": ["Two bands meet at the valence top, to within 5 meV."]}, "run_times": {"this_property": ["Our DFT code, r²SCAN single point with band energies, 5 runs (12 atoms, 48 k-points): from 5 s (bands at 88 k-points) to 12 s (bands at 320 k-points) on 16 vCPUs (Intel Xeon), summing to 43 s.", "BoltzTraP2, band interpolation and Boltzmann transport (12 atoms, 8 bands, 586 irreducible k-points): 11 s on 4 vCPUs (AMD EPYC).", "Together these used 12 vCPU-minutes."]}}